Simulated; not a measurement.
{"formula": "Sr4PdBi8", "space_group": "Pmm2", "property": "Bader charges", "method": {"name": "r²SCAN+rVV10, with Bader's analysis of the density", "program": "our DFT code", "known_error": "In our tests on over 100 crystals, our DFT code's and VASP's mean charges of an element differed by 0.01 e in the median, and by about 0.3 e at most, in perchlorates, where our DFT code's match a calculation with all the electrons."}, "notes": ["Sites are numbered by element in the order of the structure's list, and are given only where an element's atoms differ by 0.05 e or more.", "A Bader charge is not an oxidation state: in a salt it's usually smaller, and in an alloy it also counts how the atoms share the space.", "Our own script averages the atoms' charges, and gives any maximum of the density on a bond between two like atoms of a non-metal or metalloid to those atoms.", "Electrons between the atoms, as in an electride, count as an atom's unless the density has a maximum there.", "The values leave out spin–orbit coupling."], "values": {"mean_charges_e": {"Sr": 1.37, "Pd": -0.69, "Bi": -0.6}, "charges_of_unlike_sites_e": {"Sr1": 1.36, "Sr2": 1.33, "Sr3": 1.35, "Sr4": 1.43, "Bi1": -0.56, "Bi2": -0.85, "Bi3": -0.78, "Bi4": -0.33, "Bi5": -0.6, "Bi6": -0.25, "Bi7": -0.84, "Bi8": -0.57}, "mean_basin_volumes_Å3": {"Sr": 20.8, "Pd": 23.7, "Bi": 38.5}}, "structure": {"cell": {"a": 4.68, "b": 4.893, "c": 18.135}, "sites": [["Sr", "1a", 0, 0, 0], ["Sr", "1b", 0, 0.5, 0.4845], ["Sr", "1c", 0.5, 0, 0.1969], ["Sr", "1d", 0.5, 0.5, 0.6979], ["Pd", "1a", 0, 0, 0.7783], ["Bi", "1a", 0, 0, 0.3473], ["Bi", "1a", 0, 0, 0.6284], ["Bi", "1b", 0, 0.5, 0.1577], ["Bi", "1b", 0, 0.5, 0.8558], ["Bi", "1c", 0.5, 0, 0.5123], ["Bi", "1c", 0.5, 0, 0.8547], ["Bi", "1d", 0.5, 0.5, 0.0387], ["Bi", "1d", 0.5, 0.5, 0.3335]], "relaxed_in": "r²SCAN+rVV10", "starting_structure": "a calculated one from the Alexandria database"}, "ground_state": {"method": "r²SCAN+rVV10", "program": "our DFT code", "energy_above_hull_meV_per_atom": 26, "magnetic_order": "none"}, "run_times": {"this_property": ["Our DFT code, r²SCAN+rVV10 single point with Bader charges (13 atoms, 224 k-points): 36 s on 16 vCPUs (AMD EPYC)."]}}